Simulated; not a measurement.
{"formula": "CrFe2Ru", "space_group": "P4/mmm", "property": "Bader charges", "method": {"name": "r²SCAN, with Bader's analysis of the density", "program": "our DFT code", "known_error": "In our tests on over 100 crystals, our DFT code's and VASP's mean charges of an element differed by 0.01 e in the median, and by about 0.3 e at most, in perchlorates, where our DFT code's match a calculation with all the electrons."}, "notes": ["A Bader charge is not an oxidation state: in a salt it's usually smaller, and in an alloy it also counts how the atoms share the space.", "Our own script averages the atoms' charges, and gives any maximum of the density on a bond between two like atoms of a non-metal or metalloid to those atoms.", "Electrons between the atoms, as in an electride, count as an atom's unless the density has a maximum there.", "The remaining notes are on the crystal's structure and ground state.", "r²SCAN puts the magnetic metals Cr, Fe and Co too low in energy beside many of their compounds, so one that has been made can seem unstable, most of all where that element is among its competing phases.", "r²SCAN can give a metal moments that are too large, or that the real one lacks, and can choose the wrong order."], "caution": "The crystal's structure or ground state is in some doubt; see the notes after the results.", "values": {"mean_charges_e": {"Cr": 0.66, "Fe": 0.09, "Ru": -0.84}, "mean_basin_volumes_Å3": {"Cr": 10.7, "Fe": 11.8, "Ru": 16.9}}, "structure": {"cell": {"a": 3.726, "c": 3.684}, "sites": [["Cr", "1a", 0, 0, 0], ["Fe", "2e", 0, 0.5, 0.5], ["Ru", "1c", 0.5, 0.5, 0]], "relaxed_in": "r²SCAN", "starting_structure": "a calculated one from the Alexandria database"}, "ground_state": {"method": "r²SCAN", "program": "our DFT code", "energy_above_hull_meV_per_atom": 99, "magnetic_order": "ferrimagnetic"}, "notes_on_the_results": {"notes": ["The remaining notes are on the crystal's structure and ground state.", "The ground state leaves out spin–orbit coupling, which is strong on Ru, and can change or remove the moments, and with them the order and any gap."]}, "run_times": {"this_property": ["Our DFT code, r²SCAN single point with Bader charges (4 atoms, 3,888 k-points, spin-polarised): 79 s on 4 vCPUs (AMD EPYC)."]}}